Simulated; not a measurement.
{"formula": "Na4Cd3PuO8", "space_group": "R-3m", "property": "refractive index and optical absorption", "method": {"name": "r²SCAN by independent particles, moved to HSE06's gap, without excitons, local fields, phonons or spin–orbit coupling", "program": "dft", "known_error": "In our test on PbTe, whose gap spin–orbit coupling nearly closes, this method falsely made it a solar cell of 28% efficiency."}, "notes": ["Spin–orbit coupling, which is left out, splits a partly filled f shell, and may change the gap and this spectrum markedly.", "The onsets share the error of HSE06's gap. We have no test on such magnets, and in our tests on four magnetic dioxides of actinides HSE06 missed the measured gap by 0.3 eV on average.", "Coordinates of k are in the reciprocal axes of the conventional cell.", "The remaining notes are on the crystal's structure and ground state.", "A partly filled 5f shell has several states in r²SCAN, and a calculation can end in one that is up to 0.1 eV per atom above the lowest, with another gap and another ranking of the magnetic orders.", "r²SCAN puts the filled 5f levels of plutonium too high and the empty ones too low, so the real gap may be much wider than r²SCAN's, as it was by 1.5 to 2 eV in our tests of three dioxides.", "With spin–orbit coupling a gap in r²SCAN is usually too narrow, so it needn't be nearer the real one than the gap without.", "r²SCAN can choose the wrong magnetic order, or give one to a crystal that really has none."], "caution": "Some of these results are doubtful; see the notes after them.", "structure": {"cell": {"a": 6.685, "c": 16.325}, "sites": [["Na", "3a", 0, 0, 0], ["Na", "9e", 0.5, 0, 0], ["Cd", "9d", 0.5, 0, 0.5], ["Pu", "3b", 0, 0, 0.5], ["O", "6c", 0, 0, 0.234], ["O", "18h", 0.1461, 0.8539, 0.5758]], "relaxed_in": "r²SCAN", "starting_structure": "a calculated one from the Alexandria database"}, "values": {"refractive_index_at_long_wavelengths": 2.03, "electronic_permittivity": 4.13, "refractive_index_at_589_nm": 2.16, "refractive_index_at_589_nm_by_polarisation": {"across c": 2.22, "along c": 2.02}, "birefringence_at_long_wavelengths": 0.13, "birefringence_at_589_nm": 0.196, "abbe_number": null, "onset_of_direct_absorption_at_1_per_μm_eV": 2.66, "onset_above_band_gap_eV": 0.64, "onset_of_direct_absorption_at_10_per_μm_eV": 3.18, "direct_absorption_at_589_nm_per_μm": 0.14, "efficiency_of_an_ideal_solar_cell_0.5_μm_thick_by_direct_absorption_percent": 8.2}, "ground_state": {"method": "r²SCAN", "program": "dft", "energy_above_hull_meV_per_atom": 56, "magnetic_order": "ferromagnetic", "kind_of_order_is_decided_in_this_method": false}, "notes_on_the_results": {"notes": ["Spin–orbit coupling takes much of r²SCAN's gap, so this spectrum, which lacks it, may be far from the real one.", "Every transition is moved up by 1.23 eV, which makes the least direct gap 2.09 eV, as in HSE06. The band gap in HSE06 is 2.02 eV, and without phonons nothing is absorbed between the two. The calculated cell is nearly 4 copies of a smaller one, whose bands it folds together, so the least direct gap here may be an indirect gap of that smaller cell.", "The transition across r²SCAN's least direct gap, at the zone-boundary point k = (0.5, 0, 0.5) in this cell's folded zone, is forbidden or nearly so: its Kane energy 2|p|²/m is under 0.01 eV. No transition at that point up to 3.0 eV higher has a mean Kane energy of 1 eV.", "Direct absorption that is under 1 per μm, but can still matter in a thick piece, begins at the least direct gap of 2.09 eV.", "Some polarisation reaches 1 per μm at 2.64 eV, and at 2.79 eV all of them do, a spread of 0.15 eV. By axis, it is first reached at 2.64 eV across c and 2.79 eV along c.", "Up to 9 eV, the mean ε₂, smoothed by 0.1 eV, has 5 peaks, of which the lowest in energy and the most prominent are 2.7 at 3.3 eV, 2.3 at 4.0 eV, 3.8 at 5.7 eV and 5.0 at 6.4 eV.", "Light of 589 nm lies above the direct gap, so the index there is the real part of a complex one, which we haven't tested and which can change fast with the wavelength. The mean index rises by 0.1451 from 656 to 486 nm, for an Abbe number of 8.0, which doesn't count, since the crystal absorbs at or near those wavelengths.", "Sunlight (AM1.5G) offers 14.1 mA/cm² above the band gap of 2.02 eV, of which a film 500 nm thick on a mirror, with no reflection at its front, absorbs 5.2 by direct transitions. With only the radiative loss of a perfect absorber with that gap, a film's efficiency would be 8.2%. That is as uncertain as the absorption near the edge.", "The shift exceeds the gap that it corrects, so the strength of the absorption near the edge is uncertain. Where that absorption is strong, the index is uncertain too, even at long wavelengths. In a magnet one shift for all transitions is crude, and those within an ion's own shell, which colour many such crystals, are missing. With Pu, spin–orbit coupling could lower the edge by anything from almost nothing to about 1.2 eV, and no value from this spectrum is corrected for that. If p, d or f levels of Pu form a band edge, spin–orbit coupling mixes them, which can brighten a weak or forbidden transition, though not one that parity forbids, and can shrink the spread between polarisations. r²SCAN misplaces the f levels of Pu, so the transitions from or to them are unreliable.", "The remaining notes are on the crystal's structure and ground state.", "The ground state's moments on plutonium are the spins alone, without the orbital moments that spin–orbit coupling brings. The real moments on plutonium, and their order, may be quite different, or they may vanish.", "The magnetic order is undecided, since the lowest states are too close to rank with confidence."]}, "run_times": {"this_property": ["HSE06 single point with band energies, 2 runs (16 atoms, 3×3×3 k-mesh, bands at 4 k-points, spin-polarised): 2.4 to 9.0 min each on 16 vCPUs (Intel Xeon).", "PBEsol+U single point, 2 runs (16 atoms, 16 k-points, spin-polarised): 12 to 15 s each on 4 vCPUs (Intel Xeon).", "PBEsol+U search for the lowest filling of the orbitals (16 atoms, 16 k-points, spin-polarised, light settings): 4.0 min on 4 vCPUs (Intel Xeon).", "r²SCAN single point with independent-particle optics, 2 runs (16 atoms, 6×6×6 k-mesh, spin-polarised): 39 s (1 k-point for the optics, 33 empty bands) and 4.8 min (59 empty bands, k·p interpolation between the k-points) on 16 vCPUs (Intel Xeon).", "Together these used 4.8 vCPU-hours."]}}